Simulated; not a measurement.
{"series": "Ions by the loss of X from CCl2BrX, in the gas", "what_changes": "the ligand X", "about": "These values are gathered from the members' own records, and the series may have further members that aren't given here. A pair of members is compared in the methods that have both. The methods disagree on it if two put it in opposite orders, each by more than any stated margin, and it's otherwise too close to tell if one is within that margin. Signs are counted likewise. A percentage is null where the mean size is within the margin. Agreement between methods doesn't show that they're right.", "quantities": [{"quantity": "the threshold at 0 K of dissociative attachment, with the electron on what is lost, in eV", "methods_and_checks": ["A threshold is the least energy that an electron has to bring for the parts at rest, with no barrier or resonance calculated, and a negative one means that the step gives out energy. Single points in PySCF, in a triple-zeta basis with diffuse functions (quadruple zeta for CCSD(T)), on ωB97X-D3(BJ) structures, with a shared spin–orbit shift and, unless the value is vertical, zero-point energy. A member may never have been made. Each ion has the lowest form that any start reached. Other isomers weren't searched for, and may lie lower. Thresholds of attachment aren't checked against measurements."], "members": [{"member": "e⁻ + CHCl2Br → CCl2Br + H⁻ (X = H)", "ωB97M-V": 3.19, "PBE0-D3(BJ)": 3.17, "r²SCAN-D4": 3.02, "B2GP-PLYP-D3(BJ)": 3.35, "CCSD(T)": 3.25}, {"member": "e⁻ + CFCl2Br → CCl2Br + F⁻ (X = F)", "ωB97M-V": 1.18, "PBE0-D3(BJ)": 1.08, "r²SCAN-D4": 1.05, "B2GP-PLYP-D3(BJ)": 1.01, "CCSD(T)": 1.13}, {"member": "e⁻ + CCl2BrI → CCl2Br + I⁻ (X = I)", "ωB97M-V": -1.35, "PBE0-D3(BJ)": -1.44, "r²SCAN-D4": -1.58, "B2GP-PLYP-D3(BJ)": -1.28, "CCSD(T)": -1.3}], "agreement": {"margin": 0.05, "all methods": {"on_each_member's_sign": {"agree": 3, "disagree": 0}, "on_each_pair's_order": {"agree": 3, "disagree": 0}}, "PBE0-D3(BJ) against ωB97M-V": {"on_each_member's_sign": {"agree": 3, "disagree": 0}, "on_each_pair's_order": {"agree": 3, "disagree": 0}, "mean_difference": -0.07, "mean_absolute_difference_as_percent_of_the_mean_size": 3.7, "mean_absolute_difference_in_changes_between_members_as_percent_of_their_mean_size": 1.8}, "r²SCAN-D4 against ωB97M-V": {"on_each_member's_sign": {"agree": 3, "disagree": 0}, "on_each_pair's_order": {"agree": 3, "disagree": 0}, "mean_difference": -0.177, "mean_absolute_difference_as_percent_of_the_mean_size": 9.3, "mean_absolute_difference_in_changes_between_members_as_percent_of_their_mean_size": 2.2}, "B2GP-PLYP-D3(BJ) against ωB97M-V": {"on_each_member's_sign": {"agree": 3, "disagree": 0}, "on_each_pair's_order": {"agree": 3, "disagree": 0}, "mean_difference": 0.02, "mean_absolute_difference_as_percent_of_the_mean_size": 7.0, "mean_absolute_difference_in_changes_between_members_as_percent_of_their_mean_size": 7.3}, "CCSD(T) against ωB97M-V": {"on_each_member's_sign": {"agree": 3, "disagree": 0}, "on_each_pair's_order": {"agree": 3, "disagree": 0}, "mean_difference": 0.02, "mean_absolute_difference_as_percent_of_the_mean_size": 2.8, "mean_absolute_difference_in_changes_between_members_as_percent_of_their_mean_size": 2.4}}}, {"quantity": "the threshold at 0 K of dissociative ionisation, in eV", "methods_and_checks": ["A threshold is the least energy that an electron has to bring for the parts at rest, with no barrier or resonance calculated, and a negative one means that the step gives out energy. Single points in PySCF, in a triple-zeta basis with diffuse functions (quadruple zeta for CCSD(T)), on ωB97X-D3(BJ) structures, with a shared spin–orbit shift and, unless the value is vertical, zero-point energy. A member may never have been made. Each ion has the lowest form that any start reached. Other isomers weren't searched for, and may lie lower. The check that follows covers only the members that are marked as within it. On 16 measured thresholds of dissociative ionisation (of halomethanes, three hydrides and three carbonyls), ωB97M-V is off by a mean of 0.25 eV (2.1%), which passes the limit of 3% that was set beforehand, as do its trends."], "members": [{"member": "e⁻ + CHCl2Br → CCl2Br⁺ + H + 2 e⁻ (X = H)", "note": "It's within the check.", "ωB97M-V": 11.86, "PBE0-D3(BJ)": 11.73, "r²SCAN-D4": 11.65, "B2GP-PLYP-D3(BJ)": 11.77, "CCSD(T)": 11.95}, {"member": "e⁻ + CFCl2Br → CCl2Br⁺ + F + 2 e⁻ (X = F)", "note": "It's within the check.", "ωB97M-V": 12.43, "PBE0-D3(BJ)": 12.29, "r²SCAN-D4": 12.29, "B2GP-PLYP-D3(BJ)": 12.27, "CCSD(T)": 12.45}, {"member": "e⁻ + CCl2BrI → CCl2Br⁺ + I + 2 e⁻ (X = I)", "note": "It's within the check.", "ωB97M-V": 9.48, "PBE0-D3(BJ)": 9.51, "r²SCAN-D4": 9.37, "B2GP-PLYP-D3(BJ)": 9.54, "CCSD(T)": 9.62}], "agreement": {"margin": 0.05, "all methods": {"on_each_member's_sign": {"agree": 3, "disagree": 0}, "on_each_pair's_order": {"agree": 3, "disagree": 0}}, "PBE0-D3(BJ) against ωB97M-V": {"on_each_member's_sign": {"agree": 3, "disagree": 0}, "on_each_pair's_order": {"agree": 3, "disagree": 0}, "mean_difference": -0.08, "mean_absolute_difference_as_percent_of_the_mean_size": 0.9, "mean_absolute_difference_in_changes_between_members_as_percent_of_their_mean_size": 5.8}, "r²SCAN-D4 against ωB97M-V": {"on_each_member's_sign": {"agree": 3, "disagree": 0}, "on_each_pair's_order": {"agree": 3, "disagree": 0}, "mean_difference": -0.153, "mean_absolute_difference_as_percent_of_the_mean_size": 1.4, "mean_absolute_difference_in_changes_between_members_as_percent_of_their_mean_size": 3.4}, "B2GP-PLYP-D3(BJ) against ωB97M-V": {"on_each_member's_sign": {"agree": 3, "disagree": 0}, "on_each_pair's_order": {"agree": 3, "disagree": 0}, "mean_difference": -0.0633, "mean_absolute_difference_as_percent_of_the_mean_size": 0.9, "mean_absolute_difference_in_changes_between_members_as_percent_of_their_mean_size": 7.5}, "CCSD(T) against ωB97M-V": {"on_each_member's_sign": {"agree": 3, "disagree": 0}, "on_each_pair's_order": {"agree": 3, "disagree": 0}, "mean_difference": 0.0833, "mean_absolute_difference_as_percent_of_the_mean_size": 0.7, "mean_absolute_difference_in_changes_between_members_as_percent_of_their_mean_size": 4.1}}}, {"quantity": "the threshold at 0 K of dissociative attachment, with the electron on what remains, in eV", "methods_and_checks": ["A threshold is the least energy that an electron has to bring for the parts at rest, with no barrier or resonance calculated, and a negative one means that the step gives out energy. Single points in PySCF, in a triple-zeta basis with diffuse functions (quadruple zeta for CCSD(T)), on ωB97X-D3(BJ) structures, with a shared spin–orbit shift and, unless the value is vertical, zero-point energy. A member may never have been made. Each ion has the lowest form that any start reached. Other isomers weren't searched for, and may lie lower. Thresholds of attachment aren't checked against measurements."], "members": [{"member": "e⁻ + CHCl2Br → CCl2Br⁻ + H (X = H)", "ωB97M-V": 1.85, "PBE0-D3(BJ)": 1.81, "r²SCAN-D4": 1.66, "B2GP-PLYP-D3(BJ)": 1.81, "CCSD(T)": 1.79}, {"member": "e⁻ + CFCl2Br → CCl2Br⁻ + F (X = F)", "ωB97M-V": 2.42, "PBE0-D3(BJ)": 2.36, "r²SCAN-D4": 2.31, "B2GP-PLYP-D3(BJ)": 2.31, "CCSD(T)": 2.28}, {"member": "e⁻ + CCl2BrI → CCl2Br⁻ + I (X = I)", "ωB97M-V": -0.53, "PBE0-D3(BJ)": -0.41, "r²SCAN-D4": -0.61, "B2GP-PLYP-D3(BJ)": -0.41, "CCSD(T)": -0.55}], "agreement": {"margin": 0.05, "all methods": {"on_each_member's_sign": {"agree": 3, "disagree": 0}, "on_each_pair's_order": {"agree": 3, "disagree": 0}}, "PBE0-D3(BJ) against ωB97M-V": {"on_each_member's_sign": {"agree": 3, "disagree": 0}, "on_each_pair's_order": {"agree": 3, "disagree": 0}, "mean_difference": 0.00667, "mean_absolute_difference_as_percent_of_the_mean_size": 4.6, "mean_absolute_difference_in_changes_between_members_as_percent_of_their_mean_size": 6.1}, "r²SCAN-D4 against ωB97M-V": {"on_each_member's_sign": {"agree": 3, "disagree": 0}, "on_each_pair's_order": {"agree": 3, "disagree": 0}, "mean_difference": -0.127, "mean_absolute_difference_as_percent_of_the_mean_size": 7.9, "mean_absolute_difference_in_changes_between_members_as_percent_of_their_mean_size": 3.7}, "B2GP-PLYP-D3(BJ) against ωB97M-V": {"on_each_member's_sign": {"agree": 3, "disagree": 0}, "on_each_pair's_order": {"agree": 3, "disagree": 0}, "mean_difference": -0.01, "mean_absolute_difference_as_percent_of_the_mean_size": 5.6, "mean_absolute_difference_in_changes_between_members_as_percent_of_their_mean_size": 7.8}, "CCSD(T) against ωB97M-V": {"on_each_member's_sign": {"agree": 3, "disagree": 0}, "on_each_pair's_order": {"agree": 3, "disagree": 0}, "mean_difference": -0.0733, "mean_absolute_difference_as_percent_of_the_mean_size": 4.6, "mean_absolute_difference_in_changes_between_members_as_percent_of_their_mean_size": 4.1}}}]}